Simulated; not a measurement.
{"step": "AlHI* → AlI* + H*", "face": "RhAl(110)", "about": "Part of a network of reactions for the thermal atomic layer deposition of RhAl on itself. The slab was cut from the crystal at rev-vdW-DF2's lattice (a = 2.990 Å), and is 6.4 Å thick, with its lowest 50% of atoms held and Al and Rh outermost. In rev-vdW-DF2 it had the lowest surface energy of 8 endings of 5 low-index faces that aren't polar, each in its smallest cell, at chemical potentials midway between those of the film's equilibria with its two neighbouring solids. In rev-vdW-DF2's tests of this slab with Cl, CO and an adatom, a finer k-mesh than the energies' moved an energy of adsorption by up to 0.04 eV (2.3%), a wider cell (where the site was the same) by 0.009 eV (0.5%), and more held layers by 0.06 eV (3.7%), where the percentages are of those energies' mean size.", "method": "Plane-wave PAW DFT in our DFT code. rev-vdW-DF2 made the structures and vibrations, from starts that learned potentials proposed, and r²SCAN+rVV10, optB88-vdW and RPBE are single points on those structures. optB88-vdW is close kin to rev-vdW-DF2, so their agreement shows little, and RPBE has no dispersion, so it binds large fragments too weakly. A star marks what is adsorbed. Each fragment is alone in its cell on a clean face, where a film that grows is crowded and rough. Energies are electronic, with no zero-point energy unless they say so. The slab is Al32Rh32, with its lowest 32 atoms held, in a cell of 1.01 nm² by 25 Å, with a dipole correction. Its k-mesh is 2×2 shifted for structures and 3×3 for energies, which are extrapolated from a Gaussian smearing of 0.2 eV. Each energy had a search for lower electronic states. rev-vdW-DF2's also tested for a magnet, and the other methods have spin only where it found one. Wavenumbers are with the slab held still, so by the reduced mass the stretch of a bond to one of its atoms is too low, by up to about half where that atom is much the lighter. Reactants and products are each at their lowest found, and apart, from runs that aren't among those timed here. Atoms count as bonded within 1.22 times the sum of their covalent radii plus 0.1 Å, and hollows of different stacking aren't told apart.", "search": "The learned potential PET-MAD began 18 scans and 40 guesses with the bonds half made, and refined the lowest, which it also tried at 24 other places. Another learned potential climbed from 32 copies of the lowest tops. DFT tried 1 of the lowest paths, and a lower one may exist. Moves between sites and conformers are taken to be faster than the step. One calculator jumped between all these structures, which is the likely cause of any warning on its trajectory's energy.", "known_errors": ["Against 15 barriers of small molecules on Ru, Rh, Ir and NiAl, derived from measurements (three are those of functionals that match molecular beams, one of them RPBE), the mean absolute error was 0.41 eV (46% of the mean size) in rev-vdW-DF2, 0.50 (55%) in r²SCAN+rVV10, 0.35 (39%) in optB88-vdW and 0.16 (18%) in RPBE. On average rev-vdW-DF2 put the 7 from the gas 0.56 eV (77%) too low, the 5 splittings on the surface 0.29 eV (31%) too low and the 3 recombinations 0.28 eV (22%) too high. In rev-vdW-DF2, 29 differences between them of over 0.2 eV (0.87 on average) were 58% off, and 86% had the right sign. So rev-vdW-DF2 missed our pass mark (0.2 eV and 25%, with differences under 50% off and 85% right in sign). RPBE met it. Trends between faces are barely tested. No measured case had a halogen, a precursor or a large ligand, or was on Mo or a silicide.", "In all 26 whole reactions that were checked against tabulated enthalpies (of metal halides, carbonyls and RuO₄), all four methods put the way from the gaseous precursor to the film too far uphill, by a mean 1.6 to 1.9 eV a molecule (47% to 57% of the mean size). Their spread doesn't show this error, and how it's shared among the steps is unknown.", "A random 162 steps were searched again on PET-MAD alone, about three times as hard and from another seed. In rev-vdW-DF2 its top was over 0.1 eV lower (about 14% of a typical barrier) in 24, and that much higher in 11. Only 10 of the lower ones were converged saddles that lead to the products, and those were at most 0.5 eV lower.", "As a test of the program alone, VASP made r²SCAN+rVV10 single points on the same structures for 1099 steps of smaller fragments without spin. Its barriers differed from our DFT code's by a mean 0.004 eV (0.6% of their mean size), and by at most 0.03."], "outcome": "The top is a saddle that was converged on DFT's forces, with a negative curvature along its mode. DFT relaxations from its two sides gave the structures before and after it. Those could stop at 0.05 eV/Å, so either may be a shelf and no true minimum. The Al–H distance is already 2.05 Å in the minimum before this saddle, as such a bond is stretched in the reactant too.", "top_above_the_reactants_eV": {"rev-vdW-DF2": 0.01, "r²SCAN+rVV10": 0.02, "optB88-vdW": 0.02, "RPBE": 0.02, "range": "0.01 eV, of values near zero (0.01 eV without RPBE)"}, "reaction_energy_eV": {"rev-vdW-DF2": -0.15, "r²SCAN+rVV10": -0.12, "optB88-vdW": -0.14, "RPBE": -0.12, "range": "0.03 eV, 23% of their mean size (0.03 eV without RPBE)", "signs": "agree"}, "rates": {"about": "By transition-state theory, at kT/h over the highest in free energy of the top and the two sides, with no tunnelling, diffusion or count of equivalent paths. Where two fragments meet, a constant is per site, and is to be multiplied by both coverages. The adsorbate's atoms vibrate harmonically on a rigid slab, with imaginary modes and those under 50 cm⁻¹ raised to that, which understates the entropy of what is loosely bound.", "°C": [200, 300, 400], "forward": {"rev-vdW-DF2_zero_point_change_to_the_top_eV": -0.03, "rev-vdW-DF2_prefactor_over_the_top_at_300_°C_per_s": "8.4e+12", "log10_rate_constant_per_s": {"rev-vdW-DF2": [13.0, 13.1, 13.1], "r²SCAN+rVV10": [13.0, 13.0, 13.0], "optB88-vdW": [13.0, 13.0, 13.0], "RPBE": [13.0, 13.0, 13.0], "range": [0.0, 0.1, 0.1], "range_without_RPBE": [0.0, 0.1, 0.1]}}, "backward": {"rev-vdW-DF2_zero_point_change_to_the_top_eV": -0.02, "rev-vdW-DF2_prefactor_over_the_top_at_300_°C_per_s": "1.5e+13", "log10_rate_constant_per_s": {"rev-vdW-DF2": [11.5, 11.9, 12.2], "r²SCAN+rVV10": [11.8, 12.1, 12.3], "optB88-vdW": [11.7, 12.0, 12.2], "RPBE": [11.8, 12.1, 12.3], "range": [0.3, 0.2, 0.1], "range_without_RPBE": [0.3, 0.2, 0.1]}}}, "in_rev-vdW-DF2": {"apart": {"AlHI*": "Al to 2 Al and 2 Rh; H to 1 Rh", "AlI*": "Al to 2 Al and 2 Rh", "H*": "H to 1 Al and 2 Rh"}, "along_the_path": {"before": {"eV_against_the_top_on_the_structures_mesh": -0.02, "parting_Al1–H2_Å": 2.05, "bonded": "Al to 2 Al and 2 Rh; H to 1 Rh"}, "top": {"eV_against_the_top_on_the_structures_mesh": 0.0, "parting_Al1–H2_Å": 2.42, "bonded": "Al to 2 Al and 2 Rh; H to 1 Rh"}, "after": {"eV_against_the_top_on_the_structures_mesh": -0.13, "parting_Al1–H2_Å": 3.2, "bonded": "Al to 2 Al and 2 Rh; H to 2 Rh"}}, "at_the_top": {"bonds_to_the_slab_Å": {"Al1–Rh(s)": [2.39, 2.46], "Al1–Al(s)": [2.9, 2.92], "H2–Rh(s)": [1.64]}, "own_bonds_Å": {"Al1–I3": 2.48}, "bader_charge_e": 0.81, "bader_charges_e": {"Al1": 1.68, "H2": -0.18, "I3": -0.69}, "work_function_eV": {"clean": 5.05, "with_it": 5.13}, "d_band_centre_of_the_bonded_atoms_when_clean_eV": -1.61, "largest_move_of_a_slab_atom_Å": 0.18, "wavenumbers_cm-1": "274i 16 26 104 150 188 239 453 1755", "structure_Å": "Al1 0.00 0.00 1.84; H2 1.02 2.14 1.40; I3 0.03 0.10 4.32; Al(s) -1.77 1.32 -0.07; Al(s) 1.81 -1.21 -0.06; Rh(s) -0.81 -1.11 -0.11; Rh(s) 0.93 1.32 -0.01"}}, "doubts": ["Some of these results are doubtful; see the notes after them."], "notes_on_the_results": {"doubts": ["AlHI* is 0.48 eV higher in rev-vdW-DF2 in the lowest pose found with no bond past the usual limit."]}, "run_times": ["a search for a fragment's poses with the learned potential PET-MAD (67 atoms): 95 s on 16 vCPUs (AMD EPYC).", "a search for a step's saddles with the learned potential PET-MAD (67 atoms): 552 s on 16 vCPUs (AMD EPYC).", "rev-vdW-DF2 search for a saddle and its ends in our DFT code, with the learned potential PET-MAD choosing the steps, 2 runs (67 atoms): 80 to 462 s each on 16 vCPUs (AMD EPYC, Intel Xeon).", "rev-vdW-DF2 relaxation of a slab in our DFT code (64 atoms): 21 s on 16 vCPUs (AMD EPYC).", "rev-vdW-DF2 single point on a slab in our DFT code, with a search for lower electronic states, 3 runs (64 to 67 atoms): 12 to 384 s each on 16 vCPUs (AMD EPYC).", "r²SCAN+rVV10 single point on a slab in our DFT code, with a search for lower electronic states, 2 runs (64 to 67 atoms): 72 to 89 s each on 16 vCPUs (AMD EPYC).", "optB88-vdW single point on a slab in our DFT code, with a search for lower electronic states, 2 runs (64 to 67 atoms): 21 to 49 s each on 16 vCPUs (AMD EPYC).", "RPBE single point on a slab in our DFT code, with a search for lower electronic states, 2 runs (64 to 67 atoms): 18 to 41 s each on 16 vCPUs (AMD EPYC, Intel Xeon).", "searches for saddles and their ends with a learned potential, and not DFT (67 atoms): 15 s on one shared H100.", "rev-vdW-DF2 force constants of an adsorbate by finite differences in our DFT code (67 atoms): 219 s on 16 vCPUs (Intel Xeon)."]}